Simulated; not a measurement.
{"formula": "Ti3IrN", "space_group": "Pm-3m", "property": "Mössbauer parameters", "of": {"nucleus": "193Ir"}, "method": {"name": "r²SCAN", "program": "dft", "known_error": "In our tests its isomer shifts missed 7 measured ones by 0.12 mm/s on average, of a range of 2.5, but none was in an alloy."}, "notes": ["The parameters are for atoms at rest. They are calculated with harder PAW data than usual. Velocities are for the γ ray of 73 keV.", "The isomer shift is against Ir metal, from the density at the nucleus by a straight line that is fitted to the measured shifts of 7 sites. So few sites make the known error itself unsure, and five of them are complex ions, which we calculated in salts of our own choice.", "The values leave out spin–orbit coupling."], "values": {"sites": {"Ir": {"isomer_shift_mm_per_s": 1.2, "quadrupole_splitting_mm_per_s": 0}}}, "structure": {"cell": {"a": 4.067}, "sites": [["Ti", "3c", 0, 0.5, 0.5], ["Ir", "1a", 0, 0, 0], ["N", "1b", 0.5, 0.5, 0.5]], "relaxed_in": "r²SCAN", "starting_structure": "a calculated one from the Alexandria database"}, "ground_state": {"method": "r²SCAN", "program": "dft", "energy_above_hull_meV_per_atom": 91, "magnetic_order": "none"}, "notes_on_the_results": {"notes": ["By Löwdin's projections, Ir's d orbitals hold 8.02 electrons. These counts move charge from anions to cations, so they compare only between sites with like neighbours, and to about 0.03 electron.", "The remaining notes are on the crystal's structure and ground state.", "The crystal lies 91 meV per atom above another structure of this formula, one from Alexandria in space group Imma."]}, "run_times": {"this_property": ["r²SCAN single point with electric field gradients, 2 runs (5 atoms, 800 eV cutoff): 26 s (2,916 k-points) and 45 s (5,488 k-points) on 4 vCPUs (Intel Xeon).", "r²SCAN single point (5 atoms, 1,372 k-points): 6 s on 4 vCPUs (Intel Xeon).", "Together these used 5.1 vCPU-minutes."]}}